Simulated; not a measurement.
{"formula": "AgMn2SnSe4", "space_group": "I-42m", "property": "magnetic ground state among collinear orders", "method": {"name": "r²SCAN+rVV10", "program": "dft", "known_error": "On metals of V to Ni other than oxides and halides in our tests, it told rightly whether a magnet has a net moment or is an antiferromagnet in 82 of 96, made strong magnets' net moments 14% too large on average, and gave moments to 13 of 22 that have no magnetic order. Its competing phases and elements may have used any of our builds. Put on one zero, their energies agreed within 0.13 meV per atom in nine of ten, but about one magnetic run in fifty ended in another state."}, "notes": ["The moments are spins alone, and a site's is that within a sphere whose radius is about 0.4 of its atom's shortest bond.", "The values with spin–orbit coupling rest on a further run, with no atom moved and the spins started along c. All the others leave it out.", "Moments that are too large can reverse the polarisation's sign, as they do in iron.", "In our tests, without rVV10, r²SCAN made most magnetic metals' net moments too large, a few by over half. A weak moment can be several times too large, and even a large one may not be real.", "Without a U, r²SCAN+rVV10 can turn an insulating sulfide or selenide with moments into a metal, as r²SCAN did GaV₄S₈ in our tests, though most such metals had no gap in HSE06 either."], "caution": "Some of these results are doubtful; see the notes after them.", "structure": {"cell": {"a": 5.957, "c": 12.112}, "sites": [["Ag", "2a", 0, 0, 0], ["Mn", "4d", 0, 0.5, 0.25], ["Sn", "2b", 0, 0, 0.5], ["Se", "8i", 0.2452, 0.2452, 0.1356]], "relaxed_in": "r²SCAN+rVV10", "starting_structure": "a calculated one from the Alexandria database"}, "values": {"magnetic_order": "ferromagnetic", "kind_of_order_is_decided_in_this_method": true, "net_moment_μB_per_formula_unit": 9.01, "magnetisation_T": 0.49, "site_moments_μB": {"Mn": 4.24, "Sn": -0.09, "Se": -0.06}, "spin_polarisation_at_fermi_level_percent": -91, "with_spin_orbit": {"sizes_of_spin_moments_μB": {"Mn": 4.24}, "net_spin_moment_μB_per_formula_unit": 9.02}, "without_it_on_the_same_k_points": {"sizes_of_spin_moments_μB": {"Mn": 4.24}, "net_spin_moment_μB_per_formula_unit": 9.02}, "list_of_orders": [{"order": "parallel spins", "energy_meV_per_magnetic_atom": 0}, {"order": "spins opposed in 1/4 of the Mn–Mn pairs at 4.21 Å and none at 6.06 Å", "energy_meV_per_magnetic_atom": 29}, {"order": "spins opposed in all of the Mn–Mn pairs at 4.21 Å and all at 6.06 Å", "energy_meV_per_magnetic_atom": 39}, {"order": "spins opposed in all of the Mn–Mn pairs at 4.21 Å and none at 6.06 Å", "energy_meV_per_magnetic_atom": 39}]}, "ground_state": {"method": "r²SCAN+rVV10", "program": "dft", "energy_above_hull_meV_per_atom": 104}, "notes_on_the_results": {"notes": ["By their coarse meshes of k-points, the list's energies can be several meV off.", "The polarisation is averaged over about 0.1 eV, and is negative since it favours the minority spin.", "One spin's valence bands overlap the other's conduction bands, or nearly do, so the crystal isn't a half-metal. For that and for its polarisation, the Fermi level is found with no smearing, since smearing would put it beyond both of those edges.", "This is the lowest state found from eight collinear starts. The list's distances and energies, per Mn, are from rougher runs with fewer k-points, on the structure relaxed from parallel spins. With the two compared states relaxed and with the full k-points, the best other state (spins opposed in all of the pairs at 4.21 Å and all at 6.06 Å) lies 30 meV per Mn higher. The list leaves out further states, from +53 up.", "The minority spin has a gap of 0.81 eV, with the Fermi level within 0.05 eV of its lower edge."]}}